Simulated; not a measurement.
{"formula": "NaSr3MoO6", "space_group": "C2/c", "property": "a calculation that gave no result", "of": {"calculation": "magnetocrystalline anisotropy", "settings": {"functional": "r2SCAN", "self-consistent": false}}, "method": {"name": "magnetocrystalline anisotropy, for the crystal as relaxed in r²SCAN+U (U = 2.7 eV on Mo)", "program": "dft"}, "notes": ["The remaining notes are on the crystal's structure and ground state.", "The gap in r²SCAN+U may be too narrow, but a U on Mo or W can also open a gap in a crystal that is really a metal.", "r²SCAN+U can choose the wrong magnetic order, or give one to a crystal that really has none.", "A U can give moments to a compound with one d electron that really has none, as it does the metal SrVO₃, and VO₂, whose ions really pair.", "With a U, an order of the d orbitals can distort a crystal far more than it really does."], "structure": {"cell": {"a": 9.427, "b": 9.78, "c": 6.838, "beta": 91.17}, "sites": [["Na", "4e", 0, 0.7482, 0.25], ["Sr", "4e", 0, 0.3982, 0.25], ["Sr", "8f", 0.1824, 0.0746, 0.3974], ["Mo", "4c", 0.25, 0.25, 0], ["O", "8f", 0.0781, 0.1496, 0.0556], ["O", "8f", 0.1374, 0.4168, 0.9237], ["O", "8f", 0.2393, 0.1851, 0.7188]], "relaxed_in": "r²SCAN+U (U = 2.7 eV on Mo)", "starting_structure": "a guess, made by putting other elements into another crystal's structure, and relaxing or resizing it with learned potentials"}, "ground_state": {"method": "r²SCAN+U", "program": "dft", "energy_above_hull_meV_per_atom": 0, "magnetic_order": "ferromagnetic"}, "notes_on_the_results": {"notes": ["The anisotropy is not settled, since second variation couldn't be solved, and self-consistent runs alone aren't made for an order of so low a symmetry. The finest k-mesh has 48 points, with a smearing of 0.05 eV.", "The remaining notes are on the crystal's structure and ground state.", "The crystal's relaxation began in space group R-3c with 22 atoms in the primitive cell, and didn't keep that symmetry."]}, "run_times": {"this_calculation": ["r²SCAN single point with force-theorem magnetic anisotropy, stopped by an error (22 atoms, 48 k-points, spin-polarised): 52 s on 16 vCPUs (Intel Xeon).", "r²SCAN single point (22 atoms, 48 k-points, spin-polarised): 14 s on 16 vCPUs (AMD EPYC).", "pymatgen, Ewald sums of magnetic dipoles: 1 s on 4 vCPUs (AMD EPYC).", "Together these used 18 vCPU-minutes."]}}